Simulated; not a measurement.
{"formula": "La6RuSb2", "space_group": "P-62m", "property": "plasma frequency and Fermi velocity", "method": {"name": "r²SCAN+rVV10", "program": "The DFT code and BoltzTraP2 26.3.1", "known_error": "In our tests on 28 metals, its plasma frequencies missed the measured ones by 13% in the median and were mostly too high, most of all in the magnets Fe and FeSn, at 1.7 and 2.6 times the measured."}, "notes": ["BoltzTraP2 interpolated the bands from 880 irreducible k-points. The sums over the Fermi surface are at 300 K, without spin–orbit coupling, averaged over magnetic domains. The plasma frequency is Drude's, unscreened. All electrons are taken to have one mean free path λ, which isn't calculated. Correlations that make electrons heavier are left out.", "These are the figures of the magnetic order that is given, and can change much with that order.", "The remaining notes are on the crystal's structure and ground state.", "r²SCAN+rVV10 can give a metal moments that are too large, or that the real one lacks, and can choose the wrong order."], "caution": "The crystal's structure or ground state is in some doubt; see the notes after the results.", "values": {"plasma_frequency_eV": 1.75, "rms_fermi_velocity_1e5_m_per_s": 2.19, "resistivity_times_mean_free_path_1e-16_ohm_m2": 39.1, "lowest_plasma_frequency_eV": 1.64, "highest_plasma_frequency_eV": 1.94, "resistivity_times_mean_free_path_along_best_axis_1e-16_ohm_m2": 31.5, "resistivity_times_mean_free_path_along_worst_axis_1e-16_ohm_m2": 44.4, "spin_polarisation_of_current_percent": 5}, "structure": {"cell": {"a": 8.699, "c": 4.23}, "sites": [["La", "3f", 0.4109, 0, 0], ["La", "3g", 0.7653, 0, 0.5], ["Ru", "1a", 0, 0, 0], ["Sb", "2d", "1/3", "2/3", 0.5]], "relaxed_in": "r²SCAN+rVV10", "starting_structure": "a calculated one from the Alexandria database"}, "ground_state": {"method": "r²SCAN+rVV10", "program": "dft", "energy_above_hull_meV_per_atom": 56, "magnetic_order": "ferromagnetic"}, "notes_on_the_results": {"notes": ["The plasma frequency is 1.64 eV in the ab plane and 1.94 along c, with a root mean square of 1.75.", "The resistivity times λ is 44.4 × 10⁻¹⁶ Ω m² in the ab plane and 31.5 along c, with a harmonic mean of 39.1.", "The mean plasma frequency is 1.26 eV for the majority spin and 1.20 eV for the minority spin, which add in squares. In these sums the two spins have 0.34 and 0.41 states per eV and atom, with root-mean-square velocities of 2.35 and 2.05 × 10⁵ m/s. With one relaxation time, the current's spin polarisation is 5%, in favour of the majority spin.", "The remaining notes are on the crystal's structure and ground state.", "In its magnetic order, a distortion strains the crystal by up to 0.6% and shifts atoms by up to 0.06 Å, which is averaged out in the structure that is given."]}, "run_times": {"this_property": ["r²SCAN+rVV10 single point with band energies, 7 runs (9 atoms, 432 k-points, spin-polarised): from 76 s (bands at 56 k-points) to 3.1 min (bands at 880 k-points) on 16 vCPUs (AMD EPYC), summing to 14 min.", "BoltzTraP2, band interpolation and Boltzmann transport, 4 runs (9 atoms): from 4 s (13 bands, 56 irreducible k-points) to 10 s (14 bands, 880 irreducible k-points) on 4 vCPUs (AMD EPYC), summing to 24 s.", "Together these used 3.8 vCPU-hours."]}}